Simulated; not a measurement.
{"formula": "InSBr", "space_group": "P3m1", "property": "relaxed structure and formation energy", "method": {"name": "r²SCAN+rVV10", "program": "dft", "known_error": "On layered crystals in our tests, it missed measured formation enthalpies by 0.08 eV per atom and volumes by 1.9% on average. Its competing phases and elements may have used any of our builds. Put on one zero, their energies agreed within 0.13 meV per atom in nine of ten, but about one magnetic run in fifty ended in another state."}, "notes": ["A learned potential took the relaxation's first steps, and DFT finished it. No distortion of lower symmetry was looked for, except any that an order of spins or orbitals brings, so the crystal may be unstable against one.", "The hull is built from a list of measured and predicted phases of these elements, in the same method. Most of those were relaxed by a learned potential and then loosely by DFT, which in a few left the potential's cell as it was.", "The formation energy is relative to fcc In, orthorhombic S₈ and solid Br₂.", "The gap in r²SCAN+rVV10 is typically 20 to 30% too narrow, by our tests."], "values": {"formation_energy_eV_per_atom": -0.879, "energy_above_hull_meV_per_atom": 0, "cohesive_energy_eV_per_atom": 3.28, "band_gap_eV": 2.7, "gap_is_direct": false, "least_direct_gap_eV": 2.73, "density_g_per_cm3": 4.81, "volume_Å3_per_atom": 26.1, "magnetic_order": "none", "dimensions_of_bonding": 2, "is_polar": true, "nearest_neighbours_Å": {"In–S": 2.52, "In–Br": 2.87}, "neighbours": {"In": "3 S at 2.52 Å and 3 Br at 2.87 Å [InS₃Br₃ octahedron, angles 84 to 99°]", "S": "3 In at 2.52 Å", "Br": "3 In at 2.87 Å"}, "shortest_distances_of_other_pairs_Å": {"In–In": 3.83}, "lowest_mixture_of_other_formulas": [{"formula": "In2S3", "space_group": "I4_1/amd", "share_of_atoms": 0.556, "formation_energy_eV_per_atom": -0.772, "structure_is_from": "the Materials Project"}, {"formula": "InBr3", "space_group": "C2/m", "share_of_atoms": 0.444, "formation_energy_eV_per_atom": -1.007, "structure_is_from": "the Materials Project"}], "energy_above_that_mixture_meV_per_atom": -3}, "structure": {"cell": {"a": 3.834, "c": 6.15}, "sites": [["In", "1a", 0, 0, 0], ["S", "1b", "1/3", "2/3", 0.1959], ["Br", "1c", "2/3", "1/3", 0.7019]], "relaxed_in": "r²SCAN+rVV10", "before_relaxation": {"source": "a calculated one from the Alexandria database", "space_group": "P3m1", "cell": {"a": 3.875, "c": 6.81}, "sites": [["In", "1a", 0, 0, 0], ["S", "1b", "1/3", "2/3", 0.1795], ["Br", "1c", "2/3", "1/3", 0.7269]]}}, "notes_on_the_results": {"notes": ["Through its 3 S and 3 Br, In shares edges with 6 In.", "The strongest bonds, judged by their lengths, form layers, and the shortest contact between those is S–Br at 3.82 Å.", "Another structure of this formula, one built by analogy with a form of InTeBr, in space group P2_1/c, is level with the crystal, and its volume is about 2% larger.", "No moments survive from a start with parallel spins.", "The band gap is indirect, from a point near k = (0.06, 0.03, 0) to Γ. At their nearest, the two edges' k-points lie 0.15 Å⁻¹ apart. The least direct gap lies at Γ. Here k is in the reciprocal axes of the conventional cell."]}, "run_times": {"relaxation_and_ground_state": ["The learned potential PET-MAD, first guess at the structure, which DFT may not use (3 atoms): 13 s on 4 vCPUs (AMD EPYC).", "r²SCAN+rVV10 single point (3 atoms, 144 k-points, spin-polarised): 7 s on 4 vCPUs (Intel Xeon).", "r²SCAN+rVV10 relaxation, 2 runs (3 atoms): 8 s (144 k-points, 7 steps) and 9 s (576 k-points, 4 steps) on 4 vCPUs.", "r²SCAN+rVV10 single point with band energies, 3 runs (3 atoms, 144 k-points): from 4 s (bands at 21 k-points) to 8 s (bands at 126 k-points) on 4 vCPUs (Intel Xeon), summing to 18 s.", "Together these used 3.7 vCPU-minutes."]}}